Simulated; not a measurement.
{"formula": "RbCoCrTe3", "space_group": "P2_1/m", "property": "plasma frequency and Fermi velocity", "method": {"name": "r²SCAN+rVV10", "program": "The DFT code and BoltzTraP2 26.3.1", "known_error": "In our tests on 28 metals, its plasma frequencies missed the measured ones by 13% in the median and were mostly too high, most of all in the magnets Fe and FeSn, at 1.7 and 2.6 times the measured."}, "notes": ["BoltzTraP2 interpolated the bands from 3264 irreducible k-points. The sums over the Fermi surface are at 300 K, without spin–orbit coupling. The plasma frequency is Drude's, unscreened. All electrons are taken to have one mean free path λ, which isn't calculated. Correlations that make electrons heavier are left out.", "These are the figures of the magnetic order that is given, and can change much with that order.", "The remaining notes are on the crystal's structure and ground state.", "r²SCAN+rVV10 can give a metal moments that are too large, or that the real one lacks, and can choose the wrong order.", "r²SCAN puts the magnetic metals Cr, Fe and Co too low in energy beside many of their compounds, so this crystal's energy above the hull may be too high."], "caution": "Some of these results are doubtful; see the notes after them.", "values": {"plasma_frequency_eV": 1.69, "rms_fermi_velocity_1e5_m_per_s": 3.48, "resistivity_times_mean_free_path_1e-16_ohm_m2": 68.4, "lowest_plasma_frequency_eV": 0.19, "highest_plasma_frequency_eV": 2.35, "resistivity_times_mean_free_path_along_best_axis_1e-16_ohm_m2": 33.0, "resistivity_times_mean_free_path_along_worst_axis_1e-16_ohm_m2": null, "spin_polarisation_of_current_percent": -53}, "structure": {"cell": {"a": 9.527, "b": 3.979, "c": 10.66, "beta": 119.49}, "sites": [["Rb", "2e", 0.0249, 0.25, 0.2446], ["Co", "2e", 0.5073, 0.25, 0.5784], ["Cr", "2e", 0.481, 0.25, 0.1553], ["Te", "2e", 0.3311, 0.25, 0.8607], ["Te", "2e", 0.6823, 0.25, 0.4503], ["Te", "2e", 0.7217, 0.25, 0.8494]], "relaxed_in": "r²SCAN+rVV10", "starting_structure": "a calculated one from the Open Quantum Materials Database"}, "ground_state": {"method": "r²SCAN+rVV10", "program": "dft", "energy_above_hull_meV_per_atom": 40, "magnetic_order": "ferrimagnetic", "kind_of_order_is_decided_in_this_method": false}, "notes_on_the_results": {"notes": ["The plasma frequency is 2.35 eV along b, 1.72 along c and 0.19 normal to the bc plane, with a root mean square of 1.69.", "The resistivity times λ is 33.0 × 10⁻¹⁶ Ω m² along b, 75.8 along c and 2700 normal to the bc plane, with a harmonic mean of 68.4. A product of over 999 isn't given as a value, since it is only rough, and the k-mesh's noise can make it far too low.", "The mean plasma frequency is 0.82 eV for the majority spin and 1.47 eV for the minority spin, which add in squares. In these sums the two spins have 0.18 and 0.09 states per eV and atom, with root-mean-square velocities of 2.06 and 5.27 × 10⁵ m/s. With one relaxation time, the current's spin polarisation is 53%, in favour of the minority spin.", "A plasma frequency under 0.2 eV may be mostly the k-mesh's noise.", "The remaining notes are on the crystal's structure and ground state.", "The magnetic order is undecided, since the lowest states are too close to rank with confidence."]}, "run_times": {"this_property": ["r²SCAN+rVV10 single point with band energies, 14 runs (12 atoms, 336 k-points, spin-polarised): from 53 s (bands at 173 k-points) to 2.4 min (bands at 653 k-points) on 16 vCPUs, summing to 24 min.", "BoltzTraP2, band interpolation and Boltzmann transport, 4 runs (12 atoms): from 3 s (9 bands, 72 irreducible k-points) to 8 s (10 bands, 1,245 irreducible k-points) on 4 vCPUs, summing to 18 s.", "BoltzTraP2, band interpolation and Boltzmann transport (12 atoms, 10 bands, 3,264 irreducible k-points): 32 s on 32 vCPUs (Intel Xeon).", "Together these used 6.8 vCPU-hours."]}}